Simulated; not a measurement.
{"formula": "Li3N", "space_group": "P6/mmm", "property": "the band gap in LAK, TASK, mTASK or HLE17, semilocal stand-ins for a hybrid", "method": {"name": "a meta-GGA made for gaps, starting from the crystal as relaxed in r²SCAN", "program": "VASP 6.6.1", "settings": {"functional": "mTASK"}, "run_in": "mTASK", "in_general": "Each meta-GGA is self-consistent on the ground state's structure and magnetic order, without spin–orbit coupling. In our tests against measured gaps, mean errors for s–p semiconductors and wide-gap insulators were: TASK +0.1 and −0.5 eV, mTASK +0.4 and +0.5, LAK −0.2 and −2.4, HLE17 −0.3 and −1.7, and r²SCAN −0.6 and −2.5. All were low for oxides with empty d shells, and TASK averaged −0.7 in oxides and fluorides. VASP gives the levels, and our own scripts find the band edges. Any check in GPAW calls Libxc through a wrapper of our own for LAK and HLE17, and makes some of its PAW files afresh."}, "structure": {"cell": {"a": 3.61, "c": 3.856}, "sites": [["Li", "1a", 0, 0, 0], ["Li", "2d", "1/3", "2/3", 0.5], ["N", "1b", 0, 0, 0.5]], "relaxed_in": "r²SCAN", "starting_structure": "a measured one from the Crystallography Open Database"}, "values": {"band_gap_in_mTASK_in_eV": 1.95, "excess_of_the_least_direct_gap_over_the_band_gap_in_mTASK_in_eV": 0.18}, "notes_on_the_results": {"notes": ["Band gap in mTASK, by VASP, on the structure that r²SCAN gave: 1.95 eV, indirect, from A to Γ. The least direct gap is 2.13 eV, at Γ.", "Band gap in r²SCAN itself, by our DFT code in the ground state: 1.48 eV, indirect, from A to Γ."]}, "run_times": {"this_calculation": ["VASP, mTASK ground state and band-edge search (4 atoms, 294 k-points): 37 s on 16 vCPUs (AMD EPYC)."]}}